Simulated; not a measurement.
{"series": "Guests making the same hops into vacancies of amorphous Hf₄₁Si₁₁N₄₈, in which only the guest changes", "guest": "Ag", "host": "amorphous Hf₄₁Si₁₁N₄₈", "what": "One Ag atom on a site of Hf, hopping into a vacancy of that site's element beside it. A real glass needn't diffuse by vacancies, which can close up, above all when it's warm.", "method": "Plane-wave PAW DFT in our DFT code, in neutral cells at the host's own lattice, with a Gaussian smearing of 0.1 eV and no vibrational terms. r²SCAN relaxed the atoms to about 0.025 eV/Å, and ran climbing-image elastic bands to 0.06, at the one k-point (¼, ¼, ¼) and without the program's default test that a top has only one unstable direction. Its energies are single points with a search for lower electronic states, on a shifted 2×2×2 mesh, with a smooth cutoff centred on 510 eV, and are extrapolated to no smearing. PBEsol and RPBE have the same structures, scaled to the host's volume in that functional, with no relaxation or search of their own, so a very low barrier can come out negative. They start from r²SCAN's state, or for a foreign guest from V to Ni afresh, with a moment on it.", "search": "The learned potential PET-MAD-S 1.6 tried 24 random vacancies, each with up to three of its nearest like atoms. 21 stayed open at both ends of a hop with a barrier, and each took its easiest such hop. r²SCAN ran 12 of them for the host's own atom, and these are among those that it confirmed. So they aren't a fair sample of all its sites, and probably favour that atom over a guest. A guest starts from that atom's band. The potential also relaxed three bowed paths for it, and r²SCAN ran the lowest that went another way, if that was about as low. Other neighbours' hops, and the vacancy's way back round the guest, weren't tried.", "definitions": "The substitution energy is that of exchanging a host atom for the guest, with both elements as reservoirs. It and the binding count from any lower state to which the host relaxed once its atom was put back (host_settled_by_eV). A vacancy's formation energy is against its own element too. The binding is positive where the guest makes the vacancy cheaper to form. The barrier is the path's top over its start. The activation over the host's own atom is the guest's barrier, less that atom's on the same hop and less the binding. An element's reference is its crystal, relaxed in each functional: face-centred cubic Ag; hexagonal close-packed Hf. A rate is (kT/h) exp(−barrier/kT), with that prefactor assumed, for a guest that is already at the start. It ignores the hop back, and so is no rate of diffusion. Neighbours lie within 0.45 Å of the sum of the two covalent radii. Charges and volumes are Bader's, and are null where the program warned of unstable basins at or beside the guest, and for Be, whose charges proved erratic. Moments are Hirshfeld's, and in a host that is otherwise no magnet a small one on the cell alone may be an artefact. atoms_near lists those within 3.6 Å of the guest, by their x, y and z from it in Å. band is at the one k-point, and gives each image's distance of the guest from its start in Å, and its energy in eV. Of the other bands, an unfinished one was usually stopped as too high, so its top is no saddle, and one to no well ends under 0.05 eV below its top. band's_warnings are the program's own codes. estimated_change_at_a_relaxed_volume_eV comes from the pressures and the bulk modulus, and isn't included in any value.", "lab_check": "This sort of host hasn't been checked. In metallic glasses, changes between guests in the main method's mean activation over the host's own atom missed those in measured activation energies of diffusion by 105% of their size.", "known_errors": "Sites differ, and one guest's barriers in one host scatter by a median 60% of their mean. A missed path leaves a barrier too high. Twice as many bowed paths from another seed moved 48 barriers by a mean of 0.000 eV (0.0% of their mean size). Going from the one k-point to the mesh moved 1309 barriers of voids and vacancies by a mean of 0.05 eV (5% of their mean size), and a 3×3×3 mesh then moved 16 voids' barriers by a mean of 0.02 eV (1% of their mean size). VASP's r²SCAN, on the same structures, differed from 23 barriers by a mean of 0.005 eV (0.5% of their mean size). The test of a top's order left 13 voids' barriers unchanged, 12 of them in metallic glasses. Three more, in trial cells of nitrides, gave no comparison, as the repeat found a lower start. No larger cell was tried.", "the_host": {"cells": "3 periodic cells with no surface, chosen from four or five for a low energy and no strong Bragg peak, though so small a cell can be partly ordered or demixed. Learned potentials quenched them from the melt (NEP89, under 1 GPa, at about 600 K/ps; PET-MAD-S 1.6 at about 300 K/ps), with springs to keep hot anions from pairing. The learned PET-MAD-S 1.6 annealed each briefly and kept whichever of 430 or more local disturbances, swaps of unlike atoms among them, lowered it, and r²SCAN relaxed it to about zero stress. Such a glass can still settle further, and a deposited film can be more porous, less pure or crystalline.", "atoms_in_a_cell": {"Hf": 46, "N": 54, "Si": 12}, "in_r²SCAN_without_spin": {"density_g_cm3": 9.89, "one_cell's_rough_bulk_modulus_GPa": 170, "states_at_the_Fermi_level_per_eV_and_atom": 0.15, "mean_Bader_charges_e": {"Hf": 2.19, "N": -1.85, "Si": -0.09}}}, "over_the_hops": {"on_Hf_sites": {"substitution_energy_eV": {"count": 4, "mean": {"r²SCAN": 3.59, "PBEsol": 3.78, "RPBE": 3.27}, "r²SCAN's_range": [2.39, 4.3], "r²SCAN's_standard_error": 0.45, "methods'_agreement_beyond_0.05_eV": {"on_each_member's_sign": {"agree": 4, "disagree": 0}, "on_each_pair's_order": {"agree": 5, "disagree": 0, "too_close_to_tell": 1}}}, "binding_to_the_vacancy_eV": {"count": 3, "mean": {"r²SCAN": -0.44, "PBEsol": -0.36, "RPBE": -0.37}, "r²SCAN's_range": [-1.46, 0.19], "r²SCAN's_standard_error": 0.52, "methods'_agreement_beyond_0.05_eV": {"on_each_member's_sign": {"agree": 2, "disagree": 0, "too_close_to_tell": 1}, "on_each_pair's_order": {"agree": 3, "disagree": 0}}}, "barrier_eV": {"count": 3, "mean": {"r²SCAN": 0.26, "PBEsol": 0.3, "RPBE": 0.31}, "r²SCAN's_range": [0.22, 0.31], "r²SCAN's_standard_error": 0.03, "methods'_agreement_beyond_0.05_eV": {"on_each_member's_sign": {"agree": 3, "disagree": 0}, "on_each_pair's_order": {"agree": 1, "disagree": 0, "too_close_to_tell": 2}}}, "activation_over_the_host's_own_atom_eV": {"count": 3, "mean": {"r²SCAN": -1.09, "PBEsol": -1.1, "RPBE": -1.0}, "r²SCAN's_range": [-1.32, -0.84], "r²SCAN's_standard_error": 0.14, "methods'_agreement_beyond_0.05_eV": {"on_each_member's_sign": {"agree": 3, "disagree": 0}, "on_each_pair's_order": {"agree": 2, "disagree": 0, "too_close_to_tell": 1}}}}}, "hops": [{"hop": 1, "cell": 1, "between_sites_of": "Hf", "doubts": ["Some of these results are doubtful; see the notes after them."], "barrier_eV": {"r²SCAN": 0.31, "PBEsol": 0.36, "RPBE": 0.41}, "end_over_start_eV": {"r²SCAN": 0.29, "PBEsol": 0.3, "RPBE": 0.39}, "substitution_energy_eV": {"r²SCAN": 4.3, "PBEsol": 4.53, "RPBE": 3.95}, "binding_to_the_vacancy_eV": {"r²SCAN": -0.05, "PBEsol": 0.01, "RPBE": 0.09}, "activation_over_the_host's_own_atom_eV": {"r²SCAN": -0.84, "PBEsol": -0.84, "RPBE": -0.83}, "barrier_of_the_host's_own_atom_eV": {"r²SCAN": 1.19, "PBEsol": 1.19, "RPBE": 1.15}, "vacancy's_formation_energy_with_no_guest_eV": {"r²SCAN": 2.81, "PBEsol": 3.36, "RPBE": 2.31}, "log10_of_the_hop's_rate_per_s": {"100 °C": {"r²SCAN": 8.7, "PBEsol": 8.0, "RPBE": 7.4, "spread": 1.3}, "400 °C": {"r²SCAN": 10.8, "PBEsol": 10.4, "RPBE": 10.1, "spread": 0.7}}, "in_r²SCAN": {"with_no_vacancy": {"distance_from_the_site_Å": 0.4, "neighbours": {"Hf": {"count": 8, "shortest_Å": 3.08, "mean_Å": 3.33}, "N": {"count": 3, "shortest_Å": 2.36, "mean_Å": 2.49}, "Si": {"count": 2, "shortest_Å": 2.35, "mean_Å": 2.66}}, "charge_e": 0.19, "volume_Å³": 16.5, "moment_μB": 0.0}, "at_the_start": {"neighbours": {"Hf": {"count": 5, "shortest_Å": 3.37, "mean_Å": 3.46}, "N": {"count": 2, "shortest_Å": 2.38, "mean_Å": 2.39}, "Si": {"count": 2, "shortest_Å": 2.44, "mean_Å": 2.72}}, "charge_e": 0.37, "volume_Å³": 18.5, "moment_μB": 0.0, "cell's_moment_μB": 0.7}, "at_the_top": {"neighbours": {"Hf": {"count": 5, "shortest_Å": 3.31, "mean_Å": 3.39}, "N": {"count": 3, "shortest_Å": 2.22, "mean_Å": 2.35}, "Si": {"count": 1, "shortest_Å": 2.96, "mean_Å": 2.96}}, "charge_e": 0.55, "volume_Å³": 18.9, "moment_μB": 0.0, "atoms_near": "N 0.42 -2.16 -0.32; N -1.58 0.75 -1.56; N 2.36 -0.24 0.73; N -0.45 2.62 0.33; Si -1.68 2.28 -0.84; N 0.02 -1.15 2.85; N 1.13 2.07 -2.22; Hf 1.86 -0.03 2.74; Hf 2.43 -2.28 0.37; Hf 1.37 3.04 -0.49; Si -0.32 -3.26 0.79; Hf -0.37 0.88 -3.26; N -2.11 1.28 2.39; Si -3.12 -1.47 0.59; Hf -0.46 -2.86 -2.00"}, "moving_most_across_the_top": "the guest", "at_the_end": {"neighbours": {"Hf": {"count": 5, "shortest_Å": 3.14, "mean_Å": 3.28}, "N": {"count": 3, "shortest_Å": 2.24, "mean_Å": 2.28}}, "charge_e": 0.54, "volume_Å³": 18.8, "moment_μB": 0.0}, "jump_Å": 1.86, "neighbours_left_behind": 6, "other_atoms_that_moved_over_1_Å": [], "band": [[0.0, 0.0], [0.2, 0.03], [0.5, 0.1], [0.8, 0.21], [1.2, 0.27], [1.4, 0.28], [1.5, 0.27], [1.9, 0.26]], "moved_with_spin": false, "rise_in_the_cell's_pressure_from_start_to_top_GPa": -0.17, "estimated_change_at_a_relaxed_volume_eV": {"barrier": 0.01}}, "notes_on_the_results": {"doubts": ["The end lies under 0.05 eV below the top, on the band or in the single points, so the guest may fall straight back.", "At the end, a host atom lies over 1 Å from its place in the hop of the host's own atom."]}}, {"hop": 2, "cell": 1, "between_sites_of": "Hf", "doubts": ["Some of these results are doubtful; see the notes after them."], "barrier_eV": {"r²SCAN": 0.22, "PBEsol": 0.2, "RPBE": 0.21}, "end_over_start_eV": {"r²SCAN": -0.06, "PBEsol": -0.15, "RPBE": -0.08}, "substitution_energy_eV": {"r²SCAN": 2.39, "PBEsol": 2.68, "RPBE": 2.22}, "binding_to_the_vacancy_eV": {"r²SCAN": 0.19, "PBEsol": 0.15, "RPBE": 0.21}, "activation_over_the_host's_own_atom_eV": {"r²SCAN": -1.32, "PBEsol": -1.3, "RPBE": -1.36}, "barrier_of_the_host's_own_atom_eV": {"r²SCAN": 1.35, "PBEsol": 1.35, "RPBE": 1.36}, "vacancy's_formation_energy_with_no_guest_eV": {"r²SCAN": 2.23, "PBEsol": 2.63, "RPBE": 1.91}, "log10_of_the_hop's_rate_per_s": {"100 °C": {"r²SCAN": 9.9, "PBEsol": 10.1, "RPBE": 10.1, "spread": 0.2}, "400 °C": {"r²SCAN": 11.5, "PBEsol": 11.6, "RPBE": 11.6, "spread": 0.1}}, "in_r²SCAN": {"with_no_vacancy": {"distance_from_the_site_Å": 0.9, "neighbours": {"Hf": {"count": 6, "shortest_Å": 2.9, "mean_Å": 3.14}, "N": {"count": 1, "shortest_Å": 2.39, "mean_Å": 2.39}, "Si": {"count": 1, "shortest_Å": 2.68, "mean_Å": 2.68}}, "charge_e": -0.25, "volume_Å³": 21.9, "moment_μB": 0.0}, "at_the_start": {"neighbours": {"Hf": {"count": 6, "shortest_Å": 2.9, "mean_Å": 3.22}, "N": {"count": 2, "shortest_Å": 2.38, "mean_Å": 2.46}, "Si": {"count": 1, "shortest_Å": 2.54, "mean_Å": 2.54}}, "charge_e": 0.01, "volume_Å³": 22.0, "moment_μB": 0.0}, "at_the_top": {"neighbours": {"Hf": {"count": 5, "shortest_Å": 2.87, "mean_Å": 3.2}, "N": {"count": 1, "shortest_Å": 2.38, "mean_Å": 2.38}, "Si": {"count": 1, "shortest_Å": 2.61, "mean_Å": 2.61}}, "charge_e": 0.15, "volume_Å³": 21.1, "moment_μB": 0.0, "atoms_near": "N 2.34 -0.19 -0.38; Si -1.35 2.04 0.90; N -0.47 -1.24 2.43; N -2.60 -0.92 -0.58; Hf 2.02 2.04 0.15; Hf -2.31 -0.90 1.61; N -1.55 0.98 -2.49; N 1.08 2.16 -1.94; Hf 2.19 -2.24 -0.89; Hf -3.06 1.12 -0.92; Hf -0.85 3.00 -1.71; Si 1.33 1.29 3.08"}, "moving_most_across_the_top": "the guest", "at_the_end": {"neighbours": {"Hf": {"count": 5, "shortest_Å": 2.74, "mean_Å": 3.2}, "N": {"count": 2, "shortest_Å": 2.24, "mean_Å": 2.33}, "Si": {"count": 2, "shortest_Å": 2.53, "mean_Å": 2.58}}, "charge_e": 0.0, "volume_Å³": 21.3, "moment_μB": 0.0}, "jump_Å": 2.45, "neighbours_left_behind": 7, "other_atoms_that_moved_over_1_Å": [], "band": [[0.0, 0.0], [0.1, 0.04], [0.1, 0.05], [0.4, 0.11], [0.5, 0.12], [0.8, 0.16], [1.0, 0.2], [1.3, 0.21], [1.9, 0.11], [2.2, 0.0], [2.5, -0.07]], "other_bands'_tops_eV": ["0.21"], "moved_with_spin": false, "rise_in_the_cell's_pressure_from_start_to_top_GPa": -0.16, "estimated_change_at_a_relaxed_volume_eV": {"barrier": 0.0}}, "notes_on_the_results": {"doubts": ["At the end, the guest lies over 1 Å from its place in the hop of the host's own atom."]}}, {"hop": 3, "cell": 2, "between_sites_of": "Hf", "doubts": ["Some of these results are doubtful; see the notes after them."], "barrier_eV": {"r²SCAN": 0.26, "PBEsol": 0.32, "RPBE": 0.31}, "end_over_start_eV": {"r²SCAN": 0.25, "PBEsol": 0.29, "RPBE": 0.32}, "substitution_energy_eV": {"r²SCAN": 3.39, "PBEsol": 3.43, "RPBE": 2.98}, "binding_to_the_vacancy_eV": {"r²SCAN": -1.46, "PBEsol": -1.25, "RPBE": -1.41}, "activation_over_the_host's_own_atom_eV": {"r²SCAN": -1.12, "PBEsol": -1.16, "RPBE": -0.82}, "barrier_of_the_host's_own_atom_eV": {"r²SCAN": 2.84, "PBEsol": 2.73, "RPBE": 2.54}, "log10_of_the_hop's_rate_per_s": {"100 °C": {"r²SCAN": 9.4, "PBEsol": 8.6, "RPBE": 8.7, "spread": 0.8}, "400 °C": {"r²SCAN": 11.2, "PBEsol": 10.8, "RPBE": 10.8, "spread": 0.4}}, "in_r²SCAN": {"with_no_vacancy": {"distance_from_the_site_Å": 0.3, "neighbours": {"Hf": {"count": 6, "shortest_Å": 3.12, "mean_Å": 3.31}, "N": {"count": 2, "shortest_Å": 2.26, "mean_Å": 2.38}, "Si": {"count": 2, "shortest_Å": 2.5, "mean_Å": 2.58}}, "charge_e": 0.16, "volume_Å³": 19.0, "moment_μB": 0.0}, "at_the_start": {"neighbours": {"Hf": {"count": 6, "shortest_Å": 3.14, "mean_Å": 3.4}, "N": {"count": 2, "shortest_Å": 2.27, "mean_Å": 2.28}, "Si": {"count": 2, "shortest_Å": 2.47, "mean_Å": 2.59}}, "charge_e": 0.2, "volume_Å³": 20.7, "moment_μB": 0.0, "atoms_near": "N 0.31 -2.24 0.16; N -2.29 0.23 -0.05; Si 1.16 1.73 1.33; Si -0.03 -0.09 2.70; N 2.05 -0.77 -1.94; Hf -2.47 0.62 1.84; Hf 2.26 -2.20 -0.37; N 0.37 1.97 -2.61; Hf 1.22 2.97 -1.19; Hf 2.74 -0.22 2.15; Hf 1.01 0.28 -3.41; Hf -3.21 -1.55 -0.25"}, "at_the_top": {"neighbours": {"Hf": {"count": 3, "shortest_Å": 2.83, "mean_Å": 3.11}, "N": {"count": 2, "shortest_Å": 2.12, "mean_Å": 2.31}, "Si": {"count": 1, "shortest_Å": 2.61, "mean_Å": 2.61}}, "charge_e": 0.35, "volume_Å³": 20.9, "moment_μB": 0.0, "atoms_near": "N -1.38 -1.54 0.47; N 0.87 2.35 -0.11; Si 2.01 -0.44 1.60; N 1.56 0.17 -2.09; Hf 2.46 1.20 -0.72; N -2.15 1.92 0.88; Hf -1.38 -1.25 2.40; N -2.57 0.71 -1.85; Hf -0.60 3.19 1.22; Si 0.08 3.21 -1.48"}, "moving_most_across_the_top": "the guest", "at_the_end": {"neighbours": {"Hf": {"count": 3, "shortest_Å": 2.89, "mean_Å": 3.06}, "N": {"count": 2, "shortest_Å": 2.13, "mean_Å": 2.25}, "Si": {"count": 1, "shortest_Å": 2.71, "mean_Å": 2.71}}, "charge_e": 0.4, "volume_Å³": 19.8, "moment_μB": 0.0}, "jump_Å": 2.48, "neighbours_left_behind": 6, "other_atoms_that_moved_over_1_Å": [], "band": [[0.0, 0.0], [0.4, 0.09], [0.9, 0.18], [1.4, 0.14], [1.8, 0.06], [1.9, 0.2], [2.2, 0.27], [2.5, 0.26]], "other_bands'_tops_eV": ["0.27 (to no well)"], "moved_with_spin": false, "rise_in_the_cell's_pressure_from_start_to_top_GPa": 0.09, "estimated_change_at_a_relaxed_volume_eV": {"barrier": -0.01}}, "notes_on_the_results": {"doubts": ["The end lies under 0.05 eV below the top, on the band or in the single points, so the guest may fall straight back."]}}, {"hop": 4, "cell": 3, "between_sites_of": "Hf", "no_barrier": "From both sites the guest relaxed to within 1 Å of one place, so it makes no hop between them.", "no_binding": "The guest's places with and without the vacancy are 3.9 Å apart, so the difference between two sites would count as binding.", "doubts": ["At the start, the guest lies over 1 Å from its place in the hop of the host's own atom."], "substitution_energy_eV": {"r²SCAN": 4.29, "PBEsol": 4.47, "RPBE": 3.92}, "barrier_of_the_host's_own_atom_eV": {"r²SCAN": 1.84, "PBEsol": 1.82, "RPBE": 1.55}, "vacancy's_formation_energy_with_no_guest_eV": {"r²SCAN": 2.15, "PBEsol": 2.54, "RPBE": 1.77}, "in_r²SCAN": {"with_no_vacancy": {"distance_from_the_site_Å": 0.4, "neighbours": {"Hf": {"count": 10, "shortest_Å": 2.94, "mean_Å": 3.23}, "N": {"count": 5, "shortest_Å": 2.3, "mean_Å": 2.42}}, "charge_e": 0.37, "volume_Å³": 16.4, "moment_μB": 0.0, "cell's_moment_μB": 0.4}, "at_the_start": {"neighbours": {"Hf": {"count": 7, "shortest_Å": 3.08, "mean_Å": 3.43}, "N": {"count": 2, "shortest_Å": 2.23, "mean_Å": 2.24}, "Si": {"count": 1, "shortest_Å": 2.45, "mean_Å": 2.45}}, "charge_e": 0.19, "volume_Å³": 21.2, "moment_μB": 0.0, "cell's_moment_μB": 0.7, "atoms_near": "N -1.68 -0.69 1.30; N 2.14 -0.55 0.44; Si -0.75 1.80 -1.48; N 1.33 2.45 1.17; Hf -0.32 -0.10 -3.07; Hf 2.86 -0.68 -1.53; Hf 1.99 -2.06 1.75; N 1.35 -1.30 -2.86; N -1.63 -1.61 -2.56; Hf -1.81 0.66 2.90; Hf 3.13 1.24 0.98"}}}], "run_times": ["r²SCAN relaxations and elastic bands in our DFT code, for a hop into a vacancy, 3 runs (111 atoms): 30 to 61 s each on one H200.", "searches for lower electronic states, and single points in r²SCAN, PBEsol and RPBE, in our DFT code, 4 runs (111 atoms): 88 to 155 s each on one H200.", "a search for paths on the learned potential PET-MAD-S 1.6, 4 runs (111 atoms): 485 to 583 s each on 4 vCPUs (AMD EPYC).", "r²SCAN relaxations and elastic bands in our DFT code, for a hop into a vacancy, 5 runs (111 atoms): 42 to 67 s each on one H100.", "searches for lower electronic states, and single points in r²SCAN, PBEsol and RPBE, in our DFT code, 11 runs (111 to 112 atoms): 41 to 150 s each on one H100.", "r²SCAN relaxations in our DFT code, of a guest on the host's site, 4 runs (112 atoms): 449 to 1,031 s each on 8 vCPUs (Intel Xeon).", "r²SCAN relaxation of an element's crystal in our DFT code, 2 runs (1 to 2 atoms): 8 to 15 s each on 8 vCPUs (AMD EPYC).", "PBEsol relaxation of an element's crystal in our DFT code, 2 runs (1 to 2 atoms): 6 to 10 s each on 8 vCPUs (AMD EPYC).", "RPBE relaxation of an element's crystal in our DFT code, 2 runs (1 to 2 atoms): 7 to 11 s each on 8 vCPUs (AMD EPYC)."]}